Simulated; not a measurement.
{"film": "amorphous InGaZnO₄", "defect": "one N in place of an O", "series": "N atoms in place of O in amorphous InGaZnO₄, from site to site", "method": "Plane-wave PAW DFT in our DFT code, at the one k-point (¼, ¼, ¼) and at the film's own fixed lattice. r²SCAN found the structures, with the middle of a smooth cutoff at 330 eV in the searches and then at 540 eV. HSE06, DD-PBE0 and HISS are single points at those structures, at 510 eV. DD-PBE0 has 1/ε∞ = 0.276 of exact exchange, by the film's calculated ε∞, and HISS is a double range-separated hybrid. An even number of electrons was relaxed without spin, and then tested for a lower magnetic state in r²SCAN, but not in the hybrids. \"HSE06, relaxed\" is no single point, but has each structure converged again in HSE06. At each charge DFT relaxed starting structures about the site. Where a first round of those gave a form of the wanted sort, with an even number of electrons, a learned potential proposed more. The lowest form of that sort was taken, which needn't be the lowest in the cell. Where hops were searched, it then settled, step by step, into any lower minimum that it reaches with its charge kept, either over less than 0.2 eV or, if that minimum is no hop away, by a way no higher than its lowest hop. The film wasn't annealed about it. At −1 it's the ion N³⁻ at the chosen O's site, or within 2.5 Å of it. At 0 that N has one hole, and at +1 it's bonded to a neighbouring O, wherever the two then lie. A lone N with two holes, or one that is bonded to several O, wasn't searched. A single hole counts as trapped if two atoms have at least 0.45 of its spin in r²SCAN, by Hirshfeld's moments. r²SCAN tends to spread a hole, and to distort the film too little about it. It may find none where a hybrid would, and the hybrids' single points may bind one too weakly. That, or a missed form, would make the correlation energy U too low. A formation energy has the Fermi level at the same method's conduction edge, counts N from ½N₂ and O from ½O₂ at rest, and has Kumagai and Oba's correction for a charge's images. A level (q/q′) is the Fermi level at which those charges' lowest forms tie. Unless they say otherwise, levels are counted from the same method's conduction edge in the perfect cell, with its atoms at rest, so a positive one is in the band. The valence edge is that cell's highest filled level, and a level under it means that the holes would rather be in the band. Two charges' forms may lie at different places, and what is calculated from both then includes the energy of that move. The edges are from a 2×2×2 mesh through Γ. Electrons that spread over more than a quarter of the atoms are the band's, and give no value. Atoms' charges and spins, lengths and harmonic wavenumbers are r²SCAN's, the last with all but the defect's own atoms held. A free energy adds the ideal gases, those atoms' modes and an O₂'s spin states, less the chosen O's three modes for each O of the film that those atoms include or replace, and no other change in the film's vibrations or edges. To see whether the glass itself had relaxed, each of r²SCAN's forms was undone and relaxed, which can miss a gain. A form one hop away wasn't, and may include one. It's the end of a hop that was recorded, and others may end lower. In, Ga and Zn count as bonded to O, F or N within 2.65, 2.35 and 2.5 Å, and to Cl within 0.35 more. Two anions are bonded within 2.1 Å, or 2.3 with Cl. A metal's count of O leaves out an added O₂. Its bond to O is broken or made if it passes that length by 0.15 Å on both sides. Coordinates are in Å from the middle of the defect's anions, or from the O that has most of a lone hole, as are a form's distances to the chosen site and to other forms. The film's change leaves out any atom that is added or taken out, with its bonds.", "film's_making": "The film is modelled by 8 cubic, periodic and stoichiometric cells of 168 atoms, with no surface and no hydrogen of their own. A learned potential cooled each from a melt, at 10 K/ps from 1,900 to 700 K, at no pressure. r²SCAN relaxed the cells to zero pressure, though a cube keeps a shear stress of about 1 GPa, and aged them: it put a vacancy (neutral, and +2) or a proton at each O, or a hydride beside each metal atom, relaxed, undid that and relaxed again, and kept any form that was over 0.04 eV lower with no O–O or metal–metal bond. A wider search can still find lower ones. A sputtered or ALD film isn't made so, and its structure may differ.", "known_errors": "At 30 sites of ten such defects in three compositions, r²SCAN's search was repeated with up to twice the starts and other random shakes. Of their 55 forms, 51 kept their energy within 0.05 eV. The other four differed by 0.3 to 0.5 eV (20 to 35% of r²SCAN's mean gap), two each way, so a search can miss a lower form. In cells four times as large, relaxed again in r²SCAN at the lower cutoff and with no new search, 55 formation energies moved by 0.13 eV, and 39 levels by 0.12 (root mean squares; both about 9% of that gap). Those of charged added O, of two holes and of two trapped electrons moved by up to 0.5. At the same structures, 16 r²SCAN levels differed in VASP by 0.04 eV, and 47 formation energies by 0.08 (root mean squares; 3 and 6% of that gap). From each method's conduction edge, 27 two-electron levels of added O, and of N, F or Cl in an O's place, lay on average 0.60 eV higher in r²SCAN than in the RPA with G₀W₀'s edge, and 0.42 higher in HSE06 (20 and 14% of G₀W₀'s gap). DD-PBE0's and HISS's differed from the RPA's by 2 and 4% of it (root mean squares).", "lab_check": "No energy or level of this defect in an amorphous film was compared with a measurement, so those and their trends with composition are unchecked. In crystals, the enthalpies of making Zn₃N₂, GaN and InN from their metals' oxides and N₂, with O₂ given off, were compared with measured ones, at 298 K and with r²SCAN's harmonic modes. HSE06's were 8% too low (0.39 eV for each N; a root mean square), which misses our bar of 0.2 eV, DD-PBE0's 8%, r²SCAN's 6% and HISS's 3%. HSE06's changes between metals were off by 22% of the measured changes, within our bar of 50%. In crystalline ZnO, the (0/−1) level's depth under the conduction edge was compared with a measured optical threshold. HSE06's was 45% too shallow (0.95 eV), which misses our bar of 0.3 eV, r²SCAN's 72%, DD-PBE0's 30% and HISS's 27%, though a threshold can overstate a level's depth. There HSE06 puts most of the neutral form's hole on N, as is observed. The level's change between oxides is unchecked. HSE06's gap of amorphous InGaZnO₄ is 21% under measured ones, and DD-PBE0's and HISS's are 8 to 9% over.", "cell": {"atoms": "In24 Ga24 Zn24 O96", "side_Å": 12.93, "film's_density_g/cm³": 5.84}, "site": "cell 1, site 98 (InGaZn), an O that was chosen at random, apart from its cell's others", "that_O_in_the_perfect_film": {"its_metals_(and_how_many_O_each_has)": "Ga at 1.89 Å (5 O), Zn at 1.95 Å (4 O), In at 2.12 Å (6 O)", "Bader_charge_e": -1.3, "electron's_potential_energy_over_the_mean_at_O_eV": -0.01, "atoms_within_3.5_Å_of_it_xyz": "O 0.00 0.00 0.00; Ga -0.09 0.82 -1.70; Zn 1.59 0.24 1.09; In -0.65 -1.99 -0.35; Ga -2.03 0.23 1.20; O -0.87 -1.00 -2.36; O 0.70 2.53 -0.74; O -2.63 -0.83 -0.17; O -1.81 2.05 0.90; Ga -0.11 2.82 0.89; O -1.15 -0.31 2.75; O 0.94 1.90 2.13; O -1.78 1.62 -1.93; O 3.03 0.86 -0.05; O 1.20 -2.82 -0.74; O 2.10 -1.11 2.34"}, "cell's_gap_eV": {"r²SCAN": 1.29, "HSE06": 2.4, "DD-PBE0": 3.35, "HISS": 3.29, "HSE06, relaxed": 2.44}, "calculated_static_permittivity_in_the_correction": 13.1, "charges": [{"charge": "+1", "starting_structures": "33", "it_is": "N bonded to an O", "bonds": ["O–N at 1.535 Å"], "its_anions": [{"atom": "O", "its_metals_(and_how_many_O_each_has)": "Ga at 1.87 Å (4 O), Ga at 1.94 Å (4 O)", "Bader_charge_e": -0.93}, {"atom": "N", "its_metals_(and_how_many_O_each_has)": "Ga at 1.93 Å (4 O), Zn at 1.98 Å (3 O), In at 2.23 Å (5 O)", "Bader_charge_e": -0.87}], "from_the_chosen_site_Å": 0.94, "film's_change": {"furthest_move": "Zn by 1.31 Å", "move_over_0.5_Å": "1 Zn, 3 O and 1 In", "bonds_broken": "2 In–O and 2 Zn–O", "bonds_made": "3 In–O, 1 Ga–O and 1 Zn–O"}, "atoms_within_3.5_Å_xyz": "O -0.49 0.50 0.30; N 0.49 -0.50 -0.30; Ga -1.76 -0.66 1.02; Ga 0.33 0.16 -2.11; Ga 0.55 2.11 0.59; Zn 2.15 -0.43 0.78; O 1.27 2.02 -1.07; In -0.16 -2.62 -0.61; O 1.54 1.21 1.89; O -2.22 -1.59 -0.48; O -1.34 1.05 -2.25; O -0.81 -1.19 2.52; O -0.40 -1.66 -2.66; Zn -2.41 -0.67 -2.42", "its_own_atoms'_wavenumbers_cm⁻¹": [752, 695, 636, 539, 355, 291], "formation_energy_eV": {"r²SCAN": 5.54, "HSE06": 5.68, "DD-PBE0": 6.12, "HISS": 6.33, "HSE06, relaxed": 5.7}, "of_which_the_images'_correction_in_r²SCAN_eV": 0.09, "to_add_for_a_free_energy_eV": {"against": "1 bar of N₂ and 0.2 bar of O₂", "100 °C": -0.04}}, {"charge": "0", "starting_structures": "7, of which 1 shared their charge with a band, or had no bond to hold it", "its_anions": [{"atom": "N", "its_metals_(and_how_many_O_each_has)": "Ga at 1.90 Å (4 O), Zn at 1.91 Å (3 O), In at 2.12 Å (5 O)", "Bader_charge_e": -1.13, "spin": 0.75}], "atoms_with_at_least_0.1_of_the_hole's_spin": [{"atom": "N", "its_metals_(and_how_many_O_each_has)": "Ga at 1.90 Å (4 O), Zn at 1.91 Å (3 O), In at 2.12 Å (5 O)", "Bader_charge_e": -1.13, "spin": 0.75, "is_the_defect's_own_atom": true}], "from_the_chosen_site_Å": 0.27, "film's_change": {"furthest_move": "Ga by 0.15 Å"}, "atoms_within_3.5_Å_xyz": "N 0.00 0.00 0.00; Ga -0.29 0.89 -1.65; Zn 1.42 0.34 1.24; In -0.91 -1.90 -0.20; O -1.18 -0.93 -2.28; Ga -2.38 0.30 1.40; O 0.48 2.68 -0.63; O -2.89 -0.74 -0.02; O -1.97 2.04 0.98; O 0.93 -2.78 -0.66; O 2.85 0.98 0.09; Ga -0.31 2.90 1.01; O 0.73 1.99 2.27; O -1.98 1.71 -1.84; O -1.42 -0.24 2.88; O 1.89 -1.00 2.52", "formation_energy_eV": {"r²SCAN": 4.68, "HSE06": 4.74, "DD-PBE0": 4.74, "HISS": 4.76, "HSE06, relaxed": 4.74}}, {"charge": "−1", "starting_structures": "23", "it_is": "a nitride ion", "its_anions": [{"atom": "N", "its_metals_(and_how_many_O_each_has)": "Ga at 1.90 Å (4 O), Zn at 1.91 Å (3 O), Ga at 2.02 Å (4 O), In at 2.10 Å (5 O)", "Bader_charge_e": -1.57}], "from_the_chosen_site_Å": 0.14, "film's_change": {"furthest_move": "Ga by 0.21 Å"}, "atoms_within_3.5_Å_xyz": "N 0.00 0.00 0.00; Ga -0.03 0.85 -1.70; Zn 1.64 0.20 0.97; Ga -1.74 0.21 1.02; In -0.52 -1.97 -0.49; O -2.68 -0.76 -0.29; O -0.84 -1.02 -2.49; O 0.79 2.61 -0.78; O -1.73 2.10 0.89; O -1.05 -0.32 2.71; Ga -0.01 2.83 0.85; O 1.05 1.93 2.10; O -1.72 1.64 -2.01; O 3.13 0.84 -0.11; O 1.29 -2.92 -0.88; O 2.22 -1.08 2.31", "its_own_atoms'_wavenumbers_cm⁻¹": [690, 616, 514], "highest_filled_Kohn–Sham_level,_where_it's_over_the_valence_edge_and_lies_at_the_defect,_from_the_conduction_edge_eV": {"r²SCAN": -0.87, "HSE06": -1.8, "DD-PBE0": -2.72, "HISS": -2.59, "HSE06, relaxed": -1.9}, "formation_energy_eV": {"r²SCAN": 4.1, "HSE06": 3.83, "DD-PBE0": 3.45, "HISS": 3.62, "HSE06, relaxed": 3.8}, "of_which_the_images'_correction_in_r²SCAN_eV": 0.12, "to_add_for_a_free_energy_eV": {"against": "1 bar of N₂ and 0.2 bar of O₂", "100 °C": -0.04}}], "between_the_charges'_forms_in_r²SCAN_Å": {"+1 and 0": 1.2, "+1 and −1": 0.9, "0 and −1": 0.4}, "levels_from_the_conduction_edge_eV": {"(+1/−1)": {"r²SCAN": -0.72, "HSE06": -0.92, "DD-PBE0": -1.33, "HISS": -1.35, "HSE06, relaxed": -0.95}, "(+1/0)": {"r²SCAN": -0.86, "HSE06": -0.94, "DD-PBE0": -1.38, "HISS": -1.57, "HSE06, relaxed": -0.96}, "(0/−1)": {"r²SCAN": -0.58, "HSE06": -0.91, "DD-PBE0": -1.29, "HISS": -1.14, "HSE06, relaxed": -0.94}}, "those_levels_over_the_valence_edge_eV": {"(+1/−1)": {"r²SCAN": 0.57, "HSE06": 1.48, "DD-PBE0": 2.01, "HISS": 1.94, "HSE06, relaxed": 1.49}, "(+1/0)": {"r²SCAN": 0.43, "HSE06": 1.47, "DD-PBE0": 1.97, "HISS": 1.72, "HSE06, relaxed": 1.49}, "(0/−1)": {"r²SCAN": 0.71, "HSE06": 1.49, "DD-PBE0": 2.06, "HISS": 2.16, "HSE06, relaxed": 1.5}}, "correlation_energy_U,_the_second_electron's_level_less_the_first's_eV": {"r²SCAN": 0.27, "HSE06": 0.03, "DD-PBE0": 0.09, "HISS": 0.43, "HSE06, relaxed": 0.01}, "stablest_of_these_charges_at_the_conduction_edge,_before_any_hop": {"r²SCAN": "−1", "HSE06": "−1", "DD-PBE0": "−1", "HISS": "−1", "HSE06, relaxed": "−1"}, "those_methods_agree_on_it": true, "formation_energy_of_this_site's_bare_vacancy,_before_any_settling_elsewhere,_by_charge_eV": {"+2": {"r²SCAN": 3.83, "HSE06": 4.06, "DD-PBE0": 4.92, "HISS": 5.14, "HSE06, relaxed": 4.11}, "0": {"r²SCAN": 4.17, "HSE06": 4.0, "DD-PBE0": 4.08, "HISS": 4.52, "HSE06, relaxed": 3.99}}, "energy_of_filling_it_from_½N₂,_with_electrons_at_the_conduction_edge_eV": {"from charge 0 to −1": {"r²SCAN": -0.07, "HSE06": -0.16, "DD-PBE0": -0.62, "HISS": -0.9, "HSE06, relaxed": -0.2}, "from charge +2 to −1": {"r²SCAN": 0.27, "HSE06": -0.23, "DD-PBE0": -1.47, "HISS": -1.52, "HSE06, relaxed": -0.31}}, "notes": ["At charge +1, the film doesn't go back once the defect is undone, but in r²SCAN stays 0.24 eV over where it began."], "note_on_the_runs": "A run of rough relaxations has up to four, with the time of all and the steps of the longest.", "run_times": ["rough r²SCAN relaxations of a search, in our DFT code, 33 runs (168 atoms): 51 to 1,702 s each on 4 vCPUs (AMD EPYC, Intel Xeon).", "relaxations with a learned potential, and not DFT, 2 runs (168 atoms): 5 to 8 s each on one shared H100.", "r²SCAN relaxation and single point, in our DFT code, 5 runs (168 atoms): 212 to 725 s each on 8 vCPUs (AMD EPYC, Intel Xeon).", "single points in HSE06, DD-PBE0, HISS, with the search for lower states, in our DFT code, 3 runs (168 atoms): 44 to 93 s each on one H100.", "HSE06 relaxation and single point, in our DFT code, 3 runs (168 atoms): 23 to 46 s each on one H100.", "r²SCAN force constants by finite differences, in our DFT code, 3 runs (168 atoms): 247 to 811 s each on 8 vCPUs (AMD EPYC, Intel Xeon).", "the molecule N₂ in each method, with its modes, in our DFT code (2 atoms): 578 s on 8 vCPUs (Intel Xeon).", "the molecule O₂ in each method, in our DFT code (2 atoms): 231 s on 8 vCPUs (AMD EPYC).", "single points in HSE06, DD-PBE0, HISS, with the search for lower states, in our DFT code (168 atoms): 60 s on one H200.", "HSE06 relaxation and single point, in our DFT code (168 atoms): 20 s on one H200.", "single points in r²SCAN, HSE06, DD-PBE0, HISS, with the search for lower states, in our DFT code (168 atoms): 117 s on one H200.", "single points in HSE06, with the search for lower states, in our DFT code (168 atoms): 53 s on one H200."]}